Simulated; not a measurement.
{"formula": "Mo3Os", "space_group": "Pm-3n", "property": "Mössbauer parameters", "of": {"nucleus": "189Os"}, "method": {"name": "r²SCAN", "program": "dft", "known_error": "In our tests its isomer shifts missed 5 measured ones by 0.18 mm/s on average, of a range of 5.3."}, "notes": ["The parameters are for atoms at rest. They are calculated with harder PAW data than usual. Velocities are for the γ ray of 36.2 keV.", "The isomer shift is against a source of ¹⁸⁹Ir, from the density at the nucleus by a straight line that is fitted to the measured shifts of 5 sites. So few sites, none of them in an alloy, make the known error itself unsure, and three of them are complex ions, which we calculated in salts of our own choice.", "The values leave out spin–orbit coupling."], "structure": {"cell": {"a": 4.97}, "sites": [["Mo", "6c", 0.25, 0, 0.5], ["Os", "2a", 0, 0, 0]], "relaxed_in": "r²SCAN", "starting_structure": "a measured one from the Crystallography Open Database"}, "values": {"sites": {"Os": {"isomer_shift_mm_per_s": -1.4, "quadrupole_coupling_mm_per_s": 0}}}, "ground_state": {"method": "r²SCAN", "program": "dft", "energy_above_hull_meV_per_atom": 26, "magnetic_order": "none"}, "notes_on_the_results": {"notes": ["By Löwdin's projections, Os's d orbitals hold 6.85 electrons. These counts move charge from anions to cations, so they compare only between sites with like neighbours, and to about 0.03 electron."]}, "run_times": {"this_property": ["r²SCAN single point with electric field gradients, 2 runs (8 atoms, 800 eV cutoff): 18 s (1,458 k-points) and 33 s (3,456 k-points) on 4 vCPUs (AMD EPYC).", "r²SCAN single point (8 atoms, 686 k-points): 8 s on 4 vCPUs (AMD EPYC).", "Together these used 3.9 vCPU-minutes."]}}